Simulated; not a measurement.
{"what": "The passage of one Ir atom through monolayer 1H-WSe₂ with one W vacancy.", "series": ["Metals through monolayer 1H-WSe₂ with one W vacancy (the metal changes)", "Ir through openings in monolayer 1H-WSe₂ (the opening changes)", "Ir through sheets with one metal vacancy (the sheet changes)"], "method": "Plane-wave PAW DFT in our DFT code, with a smooth cutoff about 570 eV, Gaussian smearing of 0.01 eV, a dipole correction and a search for lower electronic states at each minimum and top. Structures, and every value that names no other method, are from r²SCAN+rVV10 on Γ alone, at its own lattice constant. The values of HSE06+rVV10, rev-vdW-DF2, RPBE are single points at those structures, and not their own minima or saddles. HSE06's rVV10 has our DFT code's own fitted damping. RPBE has no dispersion. Each value under energies includes the change that r²SCAN+rVV10 gave on a Γ-centred 3×3 k-mesh. The periodic cell is neutral, with one guest, and the sheet free-standing, with no substrate, metal film or field. Energies are static, with no zero-point or thermal terms, and with collinear spin and no spin–orbit coupling.", "search": "The learned potential PET-MAD-S 1.6 proposed the structures: it dropped the atom on up to ten spots of each face (or of one, where they're alike) and put it at 16 random places in the sheet, all within 2.5 Å of the defect's middle, and relaxed 3 ways through, of which 1 had its minima relaxed in DFT. The minima and tops given here were then relaxed in r²SCAN+rVV10, with every atom free and the cell fixed, the tops by a climbing elastic band. The atom was also dropped into the widest channel in r²SCAN+rVV10 itself. The path is the lowest over all those hops, which may be joined through copies by symmetry. Hops that looked far lower than the highest weren't climbed. No path was tried on which the atom stays behind in place of one of the sheet's, so a lower route may exist. The landings and the path were chosen on the coarser k-mesh. In choosing the deepest minimum, one more within 0.15 eV of the lowest was also compared on the finer one.", "lab_check": "The barriers are unchecked, as we found no measured one for a metal's passage through a known opening. Against related measurements, mostly on supported sheets or bulk crystals, r²SCAN+rVV10 missed two of our marks. Taking a top under the free atom's energy plus 0.3 eV as passable, it gave 4 of 5 reported outcomes (3 of them inferred with DFT's help), but not the only one that was blocked, Au at bilayer silica. For K on graphene it gave a binding 46% (0.46 eV) stronger, and a height just over 7% lower, than those on graphite, against marks of 25% and 7%. It met our marks on 6 bond lengths in graphene's holes (1.2% off on average; 4 are EXAFS fits of N-doped carbon powders) and on adatoms' sites and magnetism (5 of 6 right, but not Co's site).", "known_errors": "The search can miss a lower path or minimum. A second one, with other random starts and twice the effort, moved 5 of 58 random cases' barriers by over 0.1 eV: one down by 0.4 eV (53%), and four up by 8 to 14%. Another learned potential led DFT to a barrier over 0.1 eV lower in 2 of 27 (by 4 to 5%), and to such a deeper minimum in 1 of 28 (by 7% of its binding). Cells about twice as large moved 10 barriers by 0.05 eV on average (1.5% of their mean, but 45% of the smallest), and their binding energies by up to 7%, though the cases that depend most on the k-mesh weren't among them. In 4 cases VASP, on the same structures, differed by up to 0.02 eV in the barrier (at most 8%) and up to 0.13 eV in the binding energy (29% of that one).", "definitions": "A minimum counts if the guest has pulled none of the sheet's atoms from its place and lies within 3.3 Å of the defect's axis, or else only where no other was found. A landing is the lowest such one that an atom dropped from that side relaxed into, which can lie within the sheet, or at which the proposed paths stopped at over 2.2 Å from the middle on that side, if the way from there has the same top. A barrier is the path's top over that landing, so it leaves out the energy to get away again afterwards. The binding energy is the free atom's and the empty sheet's, less that of the deepest minimum that counts, which needn't lie on the path. A height is over the sheet's middle plane, as that lies about the atom. The solid metal is fcc Ir.", "empty_sheet": {"cell": "W26Se54", "unstrained_lattice_constant_A": 3.299, "faces_are_alike": false, "widest_straight_channel_radius_to_the_nuclei_A": 1.87, "cell_moment_muB": {"r²SCAN+rVV10": 0.0, "HSE06+rVV10": 0.0, "rev-vdW-DF2": 0.0, "RPBE": 0.0}, "highest_filled_and_lowest_empty_level_from_the_upper_vacuum_eV": {"r²SCAN+rVV10": [-5.15, -4.73], "HSE06+rVV10": [-5.41, -4.64]}, "about": "This is the lowest form that was found from starts near the plain cut. One whose atoms have hopped to other sites could be lower.", "largest_move_as_the_opening_relaxed_A": 0.28}, "free_atom_moment_muB": {"r²SCAN+rVV10": 3.0, "HSE06+rVV10": 3.0, "rev-vdW-DF2": 3.0, "RPBE": 3.0}, "outcome": "A trap lies on the path, out of which the atom has to climb about 4.5 eV in r²SCAN+rVV10, more than the barrier from above. On the way from below the atom meets a trap, out of which it has to climb about 4.5 eV in r²SCAN+rVV10, more than the barrier from that side. In r²SCAN+rVV10 the opening holds the atom 7.3 eV more tightly than the perfect sheet does, so getting away costs more than passing.", "energies": {"barrier_from_above_eV": {"r²SCAN+rVV10": 0.12, "HSE06+rVV10": 0.2, "rev-vdW-DF2": 0.11, "RPBE": 0.14}, "barrier_from_below_eV": {"r²SCAN+rVV10": 0.12, "HSE06+rVV10": 0.2, "rev-vdW-DF2": 0.11, "RPBE": 0.14}, "binding_energy_eV": {"r²SCAN+rVV10": 9.84, "HSE06+rVV10": 10.34, "rev-vdW-DF2": 9.75, "RPBE": 8.46}, "top_over_the_free_atom_eV": {"r²SCAN+rVV10": -5.31, "HSE06+rVV10": -5.23, "rev-vdW-DF2": -5.35, "RPBE": -4.29}, "top_over_the_deepest_minimum_eV": {"r²SCAN+rVV10": 4.52, "HSE06+rVV10": 5.11, "rev-vdW-DF2": 4.4, "RPBE": 4.17}, "deepest_minimum_over_the_solid_metal_eV": {"r²SCAN+rVV10": -2.25}, "top_over_the_solid_metal_eV": {"r²SCAN+rVV10": 2.27}, "deepest_minimum_over_an_adatom_on_the_perfect_sheet_eV": {"r²SCAN+rVV10": -7.29, "HSE06+rVV10": -7.84, "rev-vdW-DF2": -6.92, "RPBE": -6.62}, "top_over_an_adatom_on_the_perfect_sheet_eV": {"r²SCAN+rVV10": -2.76, "HSE06+rVV10": -2.73, "rev-vdW-DF2": -2.52, "RPBE": -2.44}}, "agreement": {"barrier_from_above": "The 4 functionals span 0.09 eV (75% of r²SCAN+rVV10's value), and agree on the sign.", "binding_energy": "The 4 functionals span 1.88 eV (19% of r²SCAN+rVV10's value), and agree on the sign.", "top_over_the_free_atom": "The 4 functionals span 1.06 eV (20% of r²SCAN+rVV10's value), and agree on the sign."}, "landing_from_above": {"height_A": 2.42, "nearest_neighbours_A": {"Se": [2.29, 2.29, 2.29]}, "guest_hirshfeld_moment_muB": 0.12, "guest_bader_charge_e": 0.07, "largest_move_of_a_sheet_atom_A": 0.43, "cell_moment_muB": {"r²SCAN+rVV10": 3.0, "HSE06+rVV10": 3.0, "rev-vdW-DF2": 3.0, "RPBE": 3.0}, "highest_filled_and_lowest_empty_level_from_the_upper_vacuum_eV": {"r²SCAN+rVV10": [-4.83, -4.43], "HSE06+rVV10": [-5.08, -4.26]}}, "landing_from_below": {"height_A": -2.42, "nearest_neighbours_A": {"Se": [2.29, 2.29, 2.29]}, "guest_hirshfeld_moment_muB": 0.12, "guest_bader_charge_e": 0.07, "largest_move_of_a_sheet_atom_A": 0.55, "cell_moment_muB": {"r²SCAN+rVV10": 3.0, "HSE06+rVV10": 3.0, "rev-vdW-DF2": 3.0, "RPBE": 3.0}, "highest_filled_and_lowest_empty_level_from_the_upper_vacuum_eV": {"r²SCAN+rVV10": [-4.94, -4.54], "HSE06+rVV10": [-5.21, -4.39]}}, "deepest_minimum": {"height_A": 0.0, "nearest_neighbours_A": {"Se": [2.45, 2.45, 2.52, 2.52, 2.52, 2.52], "W": [3.06, 3.1]}, "guest_hirshfeld_moment_muB": 0.18, "guest_bader_charge_e": 0.08, "largest_move_of_a_sheet_atom_A": 0.41, "cell_moment_muB": {"r²SCAN+rVV10": 1.0, "HSE06+rVV10": 1.0, "rev-vdW-DF2": 1.0, "RPBE": 1.0}, "highest_filled_and_lowest_empty_level_from_the_upper_vacuum_eV": {"r²SCAN+rVV10": [-4.47, -4.04], "HSE06+rVV10": [-4.7, -3.88]}}, "top_of_the_path": {"height_A": 2.12, "nearest_neighbours_A": {"Se": [2.29, 2.29, 2.29]}, "guest_hirshfeld_moment_muB": 0.5, "guest_bader_charge_e": 0.03, "largest_move_of_a_sheet_atom_A": 0.55, "cell_moment_muB": {"r²SCAN+rVV10": 3.0, "HSE06+rVV10": 3.0, "rev-vdW-DF2": 3.0, "RPBE": 3.0}, "highest_filled_and_lowest_empty_level_from_the_upper_vacuum_eV": {"r²SCAN+rVV10": [-4.93, -4.54], "HSE06+rVV10": [-5.17, -4.44]}, "energy_of_bending_the_sheet_alone_eV": 0.79}, "path": {"about": "From above to below, in r²SCAN+rVV10, without the finer mesh. Energies count from the landing from above, and the images' include the smearing's entropy.", "steps": [{"minimum_eV": 0.0, "height_A": 2.42, "nearest_neighbours_A": {"Se": [2.29, 2.29, 2.29]}}, {"hop": "climbed", "top_eV": 0.09, "images_height_A": [2.42, 2.12, 0.71, 0.1, 0.0], "images_eV": [0.0, 0.09, -2.75, -4.16, -4.4], "images_cell_moment_muB": [3.0, 3.0, 1.0, 1.0, 1.0]}, {"minimum_eV": -4.4, "height_A": 0.0, "nearest_neighbours_A": {"Se": [2.45, 2.45, 2.52, 2.52, 2.52, 2.52], "W": [3.06, 3.1]}}, {"hop": "climbed", "top_eV": 0.09, "images_height_A": [0.0, -0.27, -0.89, -2.12, -2.42], "images_eV": [-4.4, -4.29, -2.23, 0.09, 0.0], "images_cell_moment_muB": [1.0, 1.0, 1.0, 3.0, 3.0]}, {"minimum_eV": 0.0, "height_A": -2.42, "nearest_neighbours_A": {"Se": [2.29, 2.29, 2.29]}}], "crosses_this_far_from_the_axis_A": 0.3}, "structures": {"about": "Cartesian positions in Å, from r²SCAN+rVV10, of the guest and of 24 of the sheet's atoms about its way.", "cell": [[14.846, 8.572, 0.0], [-14.846, 8.572, 0.0], [0.0, 0.0, 17.0]], "empty": ["W 3.34 -0.06 0.00", "Se 5.00 -0.96 -1.69", "Se -3.28 1.87 1.69", "Se -3.23 1.89 -1.60", "Se 1.62 -0.92 1.52", "Se 1.77 -1.02 -1.77", "W -1.61 2.90 0.11", "Se 0.00 2.09 1.87", "Se 0.00 1.78 -1.42", "Se -1.64 4.77 -1.61", "W 1.61 2.90 0.11", "Se 3.28 1.87 1.69", "Se 3.23 1.90 -1.60", "Se 1.64 4.77 -1.61", "W -1.73 -2.85 -0.11", "Se 0.00 -3.72 1.54", "Se 0.00 -3.79 -1.74", "W 1.73 -2.85 -0.12", "Se 3.31 -3.81 1.62", "Se -3.31 -3.81 1.62", "Se -4.99 -0.96 -1.69", "W -3.34 -0.06 0.00", "Se -1.63 -0.92 1.52", "Se -1.76 -1.02 -1.76"], "landing_from_above": ["Ir 0.00 0.00 2.53", "W 3.37 0.00 0.02", "Se 4.96 -0.96 -1.68", "Se -3.32 1.92 1.67", "Se -3.28 1.89 -1.66", "Se 1.88 -1.08 1.81", "Se 1.60 -0.92 -1.47", "W -1.69 2.92 0.02", "Se 0.00 2.17 1.81", "Se 0.00 1.85 -1.47", "Se -1.64 4.78 -1.68", "W 1.69 2.92 0.02", "Se 3.32 1.92 1.67", "Se 3.28 1.89 -1.66", "Se 1.64 4.78 -1.68", "W -1.69 -2.92 0.02", "Se 0.00 -3.83 1.67", "Se 0.00 -3.78 -1.65", "W 1.69 -2.92 0.02", "Se 3.35 -3.86 1.68", "Se -3.35 -3.86 1.68", "Se -4.96 -0.96 -1.68", "W -3.37 0.00 0.02", "Se -1.88 -1.08 1.81", "Se -1.60 -0.92 -1.47"], "landing_from_below": ["Ir 0.00 0.00 -2.53", "W 3.37 0.00 -0.02", "Se 5.02 -0.97 -1.68", "Se -3.28 1.89 1.65", "Se -3.32 1.92 -1.67", "Se 1.60 -0.92 1.47", "Se 1.88 -1.08 -1.81", "W -1.69 2.92 -0.02", "Se 0.00 1.85 1.47", "Se 0.00 2.17 -1.81", "Se -1.67 4.83 -1.68", "W 1.69 2.92 -0.02", "Se 3.28 1.89 1.65", "Se 3.32 1.92 -1.67", "Se 1.67 4.83 -1.68", "W -1.69 -2.92 -0.02", "Se 0.00 -3.78 1.65", "Se 0.00 -3.83 -1.67", "W 1.69 -2.92 -0.02", "Se 3.31 -3.81 1.68", "Se -3.31 -3.81 1.68", "Se -5.02 -0.97 -1.68", "W -3.37 0.00 -0.02", "Se -1.60 -0.92 1.47", "Se -1.88 -1.08 -1.81"], "deepest_minimum": ["Ir -0.03 0.31 0.00", "W 3.36 -0.01 0.00", "Se 4.95 -0.97 -1.70", "Se -3.29 1.90 1.66", "Se -3.29 1.90 -1.66", "Se 1.54 -0.93 1.54", "Se 1.54 -0.93 -1.54", "W -1.65 2.91 0.00", "Se 0.00 2.05 1.72", "Se 0.00 2.05 -1.72", "Se -1.66 4.80 -1.67", "W 1.65 2.91 0.00", "Se 3.29 1.90 1.66", "Se 3.29 1.90 -1.66", "Se 1.66 4.81 -1.67", "W -1.63 -3.00 0.00", "Se 0.00 -3.89 1.69", "Se 0.00 -3.89 -1.69", "W 1.62 -2.99 0.00", "Se 3.30 -3.81 1.69", "Se -3.30 -3.82 1.69", "Se -4.94 -0.97 -1.69", "W -3.35 -0.01 0.00", "Se -1.56 -0.95 1.55", "Se -1.56 -0.95 -1.55"], "top_of_the_path": ["Ir 0.00 0.00 2.26", "W 3.37 -0.02 0.03", "Se 4.96 -0.96 -1.67", "Se -3.32 1.92 1.68", "Se -3.26 1.88 -1.63", "Se 1.96 -1.13 1.89", "Se 1.61 -0.93 -1.47", "W -1.67 2.93 0.03", "Se 0.00 2.26 1.89", "Se 0.00 1.86 -1.47", "Se -1.64 4.77 -1.67", "W 1.67 2.93 0.03", "Se 3.32 1.92 1.67", "Se 3.26 1.88 -1.63", "Se 1.65 4.77 -1.67", "W -1.70 -2.91 0.03", "Se 0.00 -3.83 1.68", "Se 0.00 -3.76 -1.63", "W 1.70 -2.91 0.03", "Se 3.36 -3.88 1.68", "Se -3.37 -3.88 1.68", "Se -4.96 -0.96 -1.67", "W -3.37 -0.02 0.03", "Se -1.96 -1.13 1.89", "Se -1.61 -0.93 -1.46"]}, "run_times": ["relaxation with r²SCAN+rVV10 in our DFT code (3 atoms): 8 s on 8 vCPUs (AMD EPYC).", "starting structures, relaxed by the learned potential PET-MAD-S 1.6 (80 atoms): 45 s on 4 vCPUs (AMD EPYC).", "r²SCAN+rVV10 relaxations in our DFT code, with searches for lower electronic states, 29 runs (80 to 81 atoms): 159 to 1,409 s each on 16 vCPUs (AMD EPYC).", "a search for resting places and paths, by the learned potential PET-MAD-S 1.6 (81 atoms): 339 s on 8 vCPUs (AMD EPYC).", "r²SCAN+rVV10 climbing elastic band in our DFT code, with a search for lower electronic states at its top, 2 runs (81 atoms): 2,142 to 2,375 s each on 16 vCPUs (AMD EPYC).", "single points in our DFT code, with searches for lower electronic states, by r²SCAN+rVV10, rev-vdW-DF2, RPBE, 7 runs (1 to 81 atoms): 139 to 3,379 s each on 16 vCPUs (AMD EPYC, Intel Xeon Platinum 8488C).", "HSE06+rVV10 single point in our DFT code, started from r²SCAN+rVV10's, with searches for lower electronic states, 6 runs (1 to 81 atoms): 32 to 111 s each on one H200.", "single points in our DFT code, with searches for lower electronic states, by r²SCAN+rVV10 (80 atoms): 401 s on 16 vCPUs (AMD EPYC).", "r²SCAN+rVV10 relaxation of the solid metal in our DFT code (1 atoms): 9 s on 8 vCPUs (AMD EPYC)."]}